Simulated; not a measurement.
{"formula": "Ca2Pd5Zn4", "space_group": "Fmmm", "property": "Bader charges", "method": {"name": "r²SCAN, with Bader's analysis of the density", "program": "our DFT code", "known_error": "In our tests on over 100 crystals, our DFT code's and VASP's mean charges of an element differed by 0.01 e in the median, and by about 0.3 e at most, in perchlorates, where our DFT code's match a calculation with all the electrons."}, "notes": ["Sites are numbered by element in the order of the structure's list, and are given only where an element's atoms differ by 0.05 e or more.", "A Bader charge is not an oxidation state: in a salt it's usually smaller, and in an alloy it also counts how the atoms share the space.", "Our own script averages the atoms' charges, and gives any maximum of the density on a bond between two like atoms of a non-metal or metalloid to those atoms.", "Electrons between the atoms, as in an electride, count as an atom's unless the density has a maximum there."], "values": {"mean_charges_e": {"Ca": 1.46, "Pd": -0.72, "Zn": 0.17}, "charges_of_unlike_sites_e": {"Pd1": -0.68, "Pd2": -0.61, "Pd3": -0.84}, "mean_basin_volumes_Å3": {"Ca": 14.8, "Pd": 22.5, "Zn": 15.6}}, "structure": {"cell": {"a": 5.677, "b": 9.472, "c": 15.223}, "sites": [["Ca", "8i", 0, 0, 0.3701], ["Pd", "4a", 0, 0, 0], ["Pd", "8e", 0.25, 0.25, 0], ["Pd", "8f", 0.25, 0.25, 0.25], ["Zn", "16m", 0, 0.1585, 0.1295]], "relaxed_in": "r²SCAN", "starting_structure": "a calculated one from the Alexandria database"}, "ground_state": {"method": "r²SCAN", "program": "our DFT code", "energy_above_hull_meV_per_atom": 65, "magnetic_order": "none"}, "run_times": {"this_property": ["Our DFT code, r²SCAN single point with Bader charges (11 atoms, 448 k-points): 32 s on 4 vCPUs (AMD EPYC)."]}}